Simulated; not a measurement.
{"formula": "La7AuBr12", "space_group": "P-1", "property": "Mössbauer parameters", "of": {"nucleus": "197Au"}, "method": {"name": "r²SCAN+rVV10", "program": "dft", "known_error": "Those of linear gold(I) were 11 to 38% too small, and those of square-planar gold(III) up to 1.9 mm/s off, most of all where the measured one is near zero. These runs use the DFT code's usual PAW data, as the ground state did."}, "notes": ["The hyperfine field rests on the calculated magnetic order, leaves out its orbital and dipolar parts, which can be as large, and isn't given as a value. It has hardly been tested at this nucleus, and may be several times off.", "Spin–orbit coupling is left out, which can move the gradients at and beside Au. In our tests it moved some heavy elements' by next to nothing, and Bi's in Bi₂Se₃ by over half.", "The gradients are those of the magnetic state, whose order, uneven filling of the orbitals or slight distortion can give a site a gradient or an asymmetry that the structure's symmetry forbids.", "The line was fitted to shifts from −1.47 to +2.45 mm/s, so one outside that range may be further off.", "The remaining notes are on the crystal's structure and ground state.", "r²SCAN+rVV10 can choose the wrong magnetic order, or give one to a crystal that really has none."], "caution": "The crystal's structure or ground state is in some doubt; see the notes after the results.", "values": {"sites": {"Au": {"isomer_shift_mm_per_s": null, "quadrupole_splitting_mm_per_s": 2.59, "Vzz_1e21_V_per_m2": 24.4, "asymmetry": 0.11, "Vzz_axis": "at 50° to its shortest bond (to La)", "contact_hyperfine_field_T": null}}}, "structure": {"cell": {"a": 9.567, "b": 9.636, "c": 9.667, "alpha": 108.08, "beta": 109.09, "gamma": 110.2}, "sites": [["La", "1a", 0, 0, 0], ["La", "2i", 0.1515, 0.4461, 0.3751], ["La", "2i", 0.3688, 0.1574, 0.4615], ["La", "2i", 0.4298, 0.3534, 0.1473], ["Au", "1h", 0.5, 0.5, 0.5], ["Br", "2i", 0.0019, 0.912, 0.6657], ["Br", "2i", 0.0913, 0.349, 0.0209], ["Br", "2i", 0.1985, 0.5719, 0.7258], ["Br", "2i", 0.275, 0.802, 0.4253], ["Br", "2i", 0.3459, 0.0075, 0.1199], ["Br", "2i", 0.4368, 0.288, 0.8154]], "relaxed_in": "r²SCAN+rVV10", "starting_structure": "a calculated one from the Alexandria database"}, "ground_state": {"method": "r²SCAN+rVV10", "program": "dft", "energy_above_hull_meV_per_atom": 43, "magnetic_order": "antiferromagnetic"}, "notes_on_the_results": {"notes": ["The parameters are for atoms at rest. Velocities are for the γ ray of 77.3 keV. The splitting has the sign of eQVzz, for the ground level's tabulated quadrupole moment Q of +547 mb (Stone, IAEA, INDC(NDS)-0833, 2021).", "At Au the isomer shift comes out as +8.68 mm/s.", "At Au the calculation gives a contact hyperfine field of zero.", "By Löwdin's projections in the DFT code, Au's d orbitals hold 9.35 electrons, and dxy + dx²−y² − (dxz + dyz)/2 − dz² is −0.01, with z along the axis of Vzz. These counts move charge from anions to cations, so they compare only between sites with like neighbours, and to about 0.03 electron. A positive imbalance makes Vzz more positive, but uneven p orbitals, which aren't counted, often outweigh it.", "The isomer shift is against a source in Pt, from the density at the nucleus by a straight line that is fitted to the measured shifts of 12 sites. It misses those by nearly a fifth of their range, so the shift isn't given as a value.", "The remaining notes are on the crystal's structure and ground state.", "The crystal's relaxation began in space group R-3 with 20 atoms in the primitive cell, and didn't keep that symmetry.", "The ground state's band edges weren't searched for again with spin–orbit coupling, so its gap with that may be too wide.", "In r²SCAN+rVV10, a gap as narrow as this crystal's is often half the real one, or less."]}, "run_times": {"this_property": ["r²SCAN+rVV10 single point with electric field gradients (40 atoms, 32 k-points, spin-polarised): 7.7 min on 16 vCPUs (Intel Xeon).", "r²SCAN+rVV10 single point (40 atoms, 32 k-points, spin-polarised): 9.6 min on 16 vCPUs (Intel Xeon).", "Together these used 4.6 vCPU-hours."]}}